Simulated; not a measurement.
{"formula": "Ba4CaZn5", "space_group": "P4/mmm", "property": "electric field gradients and quadrupole couplings", "method": {"name": "r²SCAN", "program": "dft", "known_error": "In our tests on 74 crystals, 83 quadrupole couplings of various elements lay typically 10% from the measured ones, and within 25% four times in five, though small ones can be far off."}, "notes": ["The gradients are for atoms at rest. Vzz is the tensor's principal value of largest size. A coupling is the size of eQVzz/h, for the isotope's tabulated quadrupole moment Q (Stone, IAEA, INDC(NDS)-0833, 2021). A site's number counts its element's sites in the structure's order."], "caution": "Some of these results are doubtful; see the notes after them.", "structure": {"cell": {"a": 4.013, "c": 19.788}, "sites": [["Ba", "2g", 0, 0, 0.1871], ["Ba", "2g", 0, 0, 0.3958], ["Ca", "1a", 0, 0, 0], ["Zn", "1d", 0.5, 0.5, 0.5], ["Zn", "2h", 0.5, 0.5, 0.0717], ["Zn", "2h", 0.5, 0.5, 0.2916]], "relaxed_in": "r²SCAN", "starting_structure": "a calculated one from the Alexandria database"}, "values": {"sites": {"Ba1": {"Vzz_1e21_V_per_m2": -1.02, "asymmetry": 0.0, "isotope": "137Ba", "quadrupole_coupling_size_MHz": 5.8, "highest_NQR_line_MHz": 2.9}, "Ba2": {"Vzz_1e21_V_per_m2": -1.79, "asymmetry": 0.0, "isotope": "137Ba", "quadrupole_coupling_size_MHz": 10.2, "highest_NQR_line_MHz": 5.12}, "Ca": {"Vzz_1e21_V_per_m2": 3.0, "asymmetry": 0.0, "isotope": "43Ca", "quadrupole_coupling_size_MHz": 2.96, "highest_NQR_line_MHz": 0.633}, "Zn1": {"Vzz_1e21_V_per_m2": -0.25, "asymmetry": 0.0, "Vzz_axis": "along c", "isotope": "67Zn", "quadrupole_coupling_size_MHz": 0.723, "highest_NQR_line_MHz": 0.217}, "Zn2": {"Vzz_1e21_V_per_m2": -1.56, "asymmetry": 0.0, "Vzz_axis": "along c (towards a neighbouring Zn)", "isotope": "67Zn", "quadrupole_coupling_size_MHz": 4.61, "highest_NQR_line_MHz": 1.38}, "Zn3": {"Vzz_1e21_V_per_m2": 0.34, "asymmetry": 0.0, "Vzz_axis": "along c", "isotope": "67Zn", "quadrupole_coupling_size_MHz": 1.01, "highest_NQR_line_MHz": 0.304}}}, "ground_state": {"method": "r²SCAN", "program": "dft", "energy_above_hull_meV_per_atom": 52, "magnetic_order": "none"}, "notes_on_the_results": {"notes": ["At Ba1, Ba2 and Ca, a coarser mesh of k-points may change the gradient by up to a quarter, or by 0.04 × 10²¹ V/m² where it is small."]}, "run_times": {"this_property": ["r²SCAN single point with electric field gradients, 2 runs (10 atoms): 14 s (576 k-points) and 16 s (1,200 k-points) on 16 vCPUs (AMD EPYC)."]}}